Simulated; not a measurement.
{"formula": "TaW2", "space_group": "I4/mmm", "property": "electric field gradients and quadrupole couplings", "method": {"name": "r²SCAN", "program": "dft", "known_error": "In our tests on 74 crystals, 83 quadrupole couplings of various elements lay typically 10% from the measured ones, and within 25% four times in five, though small ones can be far off."}, "notes": ["The gradients are for atoms at rest. Vzz is the tensor's principal value of largest size. A coupling is the size of eQVzz/h, for the isotope's tabulated quadrupole moment Q (Stone, IAEA, INDC(NDS)-0833, 2021).", "Spin–orbit coupling is left out, which can move the gradients at and beside Ta and W. In our tests it moved some heavy elements' by next to nothing, and Bi's in Bi₂Se₃ by over half.", "We haven't compared a gradient at W with measurement, so the known error doesn't cover it."], "caution": "Some of these results are doubtful; see the notes after them.", "structure": {"cell": {"a": 3.199, "c": 9.661}, "sites": [["Ta", "2a", 0, 0, 0], ["W", "4e", 0, 0, 0.3293]], "relaxed_in": "r²SCAN", "starting_structure": "a calculated one from the Open Quantum Materials Database"}, "values": {"sites": {"Ta": {"Vzz_1e21_V_per_m2": 1.79, "asymmetry": 0.0, "Vzz_axis": "along c", "isotope": "181Ta", "quadrupole_coupling_size_MHz": 137, "highest_NQR_line_MHz": 29.3}, "W": {"Vzz_1e21_V_per_m2": -0.19, "asymmetry": 0.0}}}, "ground_state": {"method": "r²SCAN", "program": "dft", "energy_above_hull_meV_per_atom": 0, "magnetic_order": "none"}, "notes_on_the_results": {"notes": ["By Löwdin's projections, Ta's d orbitals hold 4.09 electrons, and dxy + dx²−y² − (dxz + dyz)/2 − dz² is +0.01, with z along the axis of Vzz. These counts move charge from anions to cations, so they compare only between sites with like neighbours, and to about 0.03 electron. A positive imbalance makes Vzz more positive, but uneven p orbitals, which aren't counted, often outweigh it.", "At W, a coarser mesh of k-points may change the gradient by up to a quarter, or by 0.04 × 10²¹ V/m² where it is small."]}, "run_times": {"this_property": ["r²SCAN single point with electric field gradients (3 atoms, 21,600 k-points): 9 s on 16 vCPUs (AMD EPYC).", "r²SCAN single point with electric field gradients (3 atoms, 7,776 k-points): 11 s on 4 vCPUs (AMD EPYC).", "r²SCAN single point (3 atoms, 4,608 k-points): 8 s on 4 vCPUs (AMD EPYC).", "Together these used 3.7 vCPU-minutes."]}}